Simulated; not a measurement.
{"formula": "MgZn3O4", "space_group": "Pmn2_1", "property": "dielectric response", "method": {"name": "r²SCAN perturbation theory, at 0 K", "program": "dft", "known_error": "In our tests against measurements, in r²SCAN, electronic permittivities of main-group and closed-shell compounds were typically 4% too high (65 crystals), and static ones under 20 were 4% off (85, mostly measured at room temperature)."}, "notes": ["The indices and the reflectance, at normal incidence, hold well below the gap and above the vibrations, and the polarisability is by Clausius and Mossotti's relation. A single permittivity is a mean over directions, and the single index and the reflectance follow from the mean electronic permittivity. The principal indices are listed lowest first, and the birefringence is their spread.", "Tensors have x along a and y in the plane of a and b, and a Born tensor is that of the atom at its site's listed position, with a row for each direction of the field. An element's sites are numbered in the structure's order.", "The listed frequencies are harmonic, at Γ and transverse, with each degenerate set given once. Stability away from Γ wasn't calculated.", "The static permittivity is for a cell that keeps its shape, so it leaves out any part from a piezoelectric strain.", "The remaining notes are on the crystal's structure and ground state.", "The gap of an oxide of Zn, Cd, In or tetravalent Sn in r²SCAN is often half the real one."], "structure": {"cell": {"a": 6.486, "b": 5.617, "c": 5.187}, "sites": [["Mg", "2a", 0, 0.1659, 0], ["Zn", "2a", 0, 0.8307, 0.4997], ["Zn", "4b", 0.2499, 0.3342, 0.5], ["O", "2a", 0, 0.1657, 0.6195], ["O", "2a", 0, 0.8339, 0.1175], ["O", "4b", 0.2487, 0.3326, 0.1178]], "relaxed_in": "r²SCAN", "starting_structure": "a calculated one from the Alexandria database"}, "values": {"static_permittivity": 7.92, "electronic_permittivity": 3.78, "ionic_permittivity": 4.14, "refractive_index": 1.94, "principal_refractive_indices": [1.936, 1.94, 1.955], "birefringence": 0.019, "reflectance_below_the_gap": 0.103, "electronic_polarisability_Å3_per_formula_unit": 10.8, "static_permittivity_tensor": [[7.64, 0, 0], [0, 7.6, 0], [0, 0, 8.51]], "electronic_permittivity_tensor": [[3.76, 0, 0], [0, 3.75, 0], [0, 0, 3.82]], "born_charges_e": [{"site": "Mg", "mean": 1.91, "tensor": [[1.88, 0, 0], [0, 1.91, 0], [0, 0.01, 1.94]]}, {"site": "Zn1", "mean": 2.06, "tensor": [[1.95, 0, 0], [0, 2.13, 0.06], [0, -0.11, 2.09]]}, {"site": "Zn2", "mean": 2.04, "tensor": [[2.08, -0.06, -0.09], [0.12, 1.97, -0.03], [0.1, 0.06, 2.08]]}, {"site": "O1", "mean": -2.04, "tensor": [[-2.14, 0, 0], [0, -2.16, 0], [0, 0, -1.82]]}, {"site": "O2", "mean": -2.02, "tensor": [[-2.14, 0, 0], [0, -1.81, -0.1], [0, -0.07, -2.12]]}, {"site": "O3", "mean": -1.99, "tensor": [[-1.86, 0.15, 0.08], [0.06, -2.0, 0.05], [0.08, 0.03, -2.13]]}], "infrared_active_frequencies_cm-1": [128, 131, 148, 150, 161, 180, 180, 195, 212, 217, 287, 298, 306, 316, 321, 410, 418, 423, 435, 449, 465, 480, 480, 485, 496, 511, 517, 525, 530, 535, 538, 550, 553, 570], "permittivity_that_each_adds": [0.0, 0.0, 0.0, 0.01, 0.0, 0.0, 0.01, 0.03, 0.04, 0.0, 0.2, 0.13, 0.12, 0.01, 0.0, 1.24, 0.57, 0.99, 0.01, 0.44, 0.0, 0.0, 0.01, 0.01, 0.02, 0.06, 0.01, 0.03, 0.14, 0.0, 0.0, 0.0, 0.01, 0.04], "other_optical_frequencies_cm-1": [93, 103, 109, 126, 174, 293, 424, 430, 475, 523, 564], "highest_polar_longitudinal_frequency_cm-1": 630}, "ground_state": {"method": "r²SCAN", "program": "dft", "energy_above_hull_meV_per_atom": 24, "magnetic_order": "none"}, "notes_on_the_results": {"notes": ["Of the 4.14 that the ions add to the mean permittivity, 1.24 comes from the vibration at 410 cm⁻¹ (kinetic energy 72% O and 20% Mg), 0.99 from that at 423 cm⁻¹ (80% O and 12% Zn) and 0.57 from that at 418 cm⁻¹ (86% O and 11% Zn). The lowest vibration that adds 0.1 or more is at 287 cm⁻¹ (41% Mg, 39% Zn and 20% O), and adds 0.20. The polar vibrations' mean frequency, weighted by what each adds and taken over inverse squares, is 397 cm⁻¹. That leaves out those under 212 cm⁻¹, which together add only 0.06.", "The lowest optical vibration's kinetic energy is 85% Zn and 14% O, and the highest one's 80% O and 19% Mg."]}, "run_times": {"this_property": ["r²SCAN DFPT Γ-point phonons, permittivity and Born charges with their ground state (16 atoms, 96 k-points, further k-points of its own for the field's response): 77 s on 16 vCPUs (AMD EPYC)."]}}